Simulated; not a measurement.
{"material": "Ni(001) on NbN(001) (rock salt structure)", "family": "metal films on conducting carbides and nitrides", "design": {"metal": "Ni(001)", "substrate": "NbN(001)"}, "interface": "Ni(001) on NbN(001) (rock salt structure)", "metal_structure": "fcc", "model": "A clean film on a clean face, at 0 K. It is strained to a common cell with at least six of its atoms to a layer, and never to a smaller one or a multiple of that, even where the two lattices match, so it usually meets the face at many different sites. The work of adhesion is the work to part them, or twice the metal's surface energy if that is less. The contact angle follows from it by the Young–Dupré equation.", "method": "r²SCAN+rVV10 with PAW at 450 eV, in the DFT code. The learned potential PET-MAD searched for the face's reconstruction and the film's placing, and DFT relaxed the lowest that it found, with the ceramic's lower half held and the film's outer layers rigid. There is no dipole correction. Each material's crystal and surface energy, and an insulator's band edges, were calculated once beforehand, and aren't among this design's timed runs.", "check_against_measurements": {"summary": "The work of adhesion was compared with published wetting, mostly read at second hand (Samsonov 1980, Xiao 1996, Nicholas 1998, Frage 2002, and others). Nearly all is of liquid drops, whose works were divided by 0.78, the median ratio of the liquids' measured tensions to the calculated surface energies. Only six pairs on these crystals were scored, too few for a verdict. Changes between Ag, Cu, Co and Ni on TiN were 0.89 J/m² off, against 1.68 for predicting none. The one change of substrate was 2.7 J/m² off, against a single doubtful angle for Co on ZrN, so the least change is supported only for a change of metal. On TiN and TiC, Ag, Cu, Co and Sn came out 0.5 to 1.2 J/m² too high. Pairs that reacted in the laboratory or were disputed were left out, though some are allowed here, such as Co on TiC. The angle was not scored, and the height is unchecked. Those six are all on the rock salt structure. Two that were found later, Cu on Mo₂C and Ag on Ti₂SnC, were missed by 0.1 and 0.2 J/m². The second was calculated to wet fully, so its value is just twice silver's surface energy. The other structures are unchecked, as are films of Sb, Bi and compounds.", "properties": {"work of adhesion": {"bar": "missed, with an error in a change of 1.30 J/m² where at most 0.45 was allowed, on 4 independent changes where 8 were needed", "least_change_taken_as_resolved": "1.5 J/m²"}}}, "warnings": ["The pair was screened for reactions by a potential with no spin, which can miss this metal's."], "work_of_adhesion_J_per_m2": 3.01, "work_to_part_J_per_m2": 3.01, "work_to_part_before_sides_relax_J_per_m2": 4.96, "work_to_part_by_PET_MAD_J_per_m2": 2.53, "contact_angle_degrees": 88, "metal_surface_energy_J_per_m2": 2.91, "ceramic_surface_energy_mean_of_both_faces_J_per_m2": 1.52, "first_layer_above_highest_ceramic_atom_angstrom": 2.01, "first_layer_to_nearest_ceramic_atom": {"Ni–N": {"least_angstrom": 2.03, "mean_angstrom": 2.68}, "Ni–Nb": {"least_angstrom": 2.29, "mean_angstrom": 2.49}}, "area_angstrom2": 48.5, "film_principal_strains": [0.0042, 0.0042], "angle_as_laid_between_film_shortest_in_plane_bond_and_face_shortest_repeat_degrees": 18.4, "k_mesh": [4, 4, 1], "structure_relaxed_by_PET_MAD": {"cell_angstrom": [[3.113, 6.227, 0.0], [-6.227, 3.113, 0.0], [0.0, 0.0, 25.306]], "elements": ["N", "N", "N", "N", "N", "Nb", "Nb", "Nb", "Nb", "Nb", "N", "N", "N", "N", "N", "Nb", "Nb", "Nb", "Nb", "Nb", "N", "N", "N", "N", "N", "Nb", "Nb", "Nb", "Nb", "Nb", "N", "N", "N", "N", "N", "Nb", "Nb", "Nb", "Nb", "Nb", "Ni", "Ni", "Ni", "Ni", "Ni", "Ni", "Ni", "Ni", "Ni", "Ni", "Ni", "Ni", "Ni", "Ni", "Ni", "Ni", "Ni", "Ni", "Ni", "Ni", "Ni", "Ni", "Ni", "Ni", "Ni", "Ni", "Ni", "Ni", "Ni", "Ni", "Ni", "Ni"], "positions_angstrom": [[-1.573, 4.677, 5.5], [-1.573, 7.791, 5.5], [-4.687, 4.677, 5.5], [1.54, 4.677, 5.5], [-1.573, 1.564, 5.5], [-3.132, 3.12, 5.794], [-3.132, 6.233, 5.794], [3.095, 6.233, 5.794], [-0.018, 3.12, 5.794], [-0.018, 6.233, 5.794], [-3.114, 3.114, 7.846], [-3.114, 6.227, 7.846], [-0.0, 0.0, 7.846], [0.0, 3.114, 7.846], [-0.0, 6.227, 7.846], [-1.557, 4.67, 7.847], [-1.557, 7.784, 7.847], [-4.67, 4.67, 7.847], [1.557, 4.67, 7.847], [-1.557, 1.557, 7.847], [-1.552, 4.601, 10.196], [-1.621, 7.847, 10.155], [-4.626, 4.72, 10.157], [1.538, 4.698, 10.151], [-1.64, 1.55, 10.177], [-3.165, 3.099, 10.02], [-3.032, 6.221, 10.016], [-0.006, 0.135, 10.008], [-0.011, 3.05, 10.01], [-0.131, 6.246, 10.006], [-3.178, 3.086, 12.108], [-3.121, 6.237, 12.11], [-6.209, 3.184, 12.098], [0.022, 3.112, 12.268], [-0.071, 6.246, 12.262], [-1.617, 4.566, 12.53], [-1.667, 7.798, 12.567], [-4.61, 4.695, 12.57], [1.579, 4.792, 12.485], [-1.587, 1.559, 12.553], [1.091, 8.946, 14.672], [2.009, 6.654, 14.67], [-1.919, 10.5, 14.786], [-1.215, 8.216, 14.781], [2.798, 12.192, 14.246], [3.421, 9.644, 14.25], [-0.412, 13.632, 14.632], [0.388, 11.309, 14.648], [1.994, 10.549, 16.261], [2.707, 8.238, 16.358], [-1.204, 12.134, 16.351], [-0.359, 9.769, 16.414], [0.386, 7.363, 16.356], [1.101, 5.055, 16.259], [-2.777, 8.942, 16.412], [-1.931, 6.586, 16.35], [1.157, 8.968, 18.073], [1.935, 6.632, 18.073], [-1.957, 10.524, 18.073], [-1.178, 8.189, 18.073], [2.713, 12.081, 18.073], [3.492, 9.746, 18.073], [-0.4, 13.638, 18.073], [0.378, 11.303, 18.073], [1.935, 10.524, 19.806], [2.713, 8.189, 19.806], [-1.178, 12.081, 19.806], [-0.4, 9.746, 19.806], [0.378, 7.411, 19.806], [1.157, 5.076, 19.806], [-2.735, 8.968, 19.806], [-1.957, 6.632, 19.806]]}, "structure_relaxed_by_DFT": {"cell_angstrom": [[3.113, 6.227, 0.0], [-6.227, 3.113, 0.0], [0.0, 0.0, 25.306]], "elements": ["N", "N", "N", "N", "N", "Nb", "Nb", "Nb", "Nb", "Nb", "N", "N", "N", "N", "N", "Nb", "Nb", "Nb", "Nb", "Nb", "N", "N", "N", "N", "N", "Nb", "Nb", "Nb", "Nb", "Nb", "N", "N", "N", "N", "N", "Nb", "Nb", "Nb", "Nb", "Nb", "Ni", "Ni", "Ni", "Ni", "Ni", "Ni", "Ni", "Ni", "Ni", "Ni", "Ni", "Ni", "Ni", "Ni", "Ni", "Ni", "Ni", "Ni", "Ni", "Ni", "Ni", "Ni", "Ni", "Ni", "Ni", "Ni", "Ni", "Ni", "Ni", "Ni", "Ni", "Ni"], "positions_angstrom": [[-1.573, 4.677, 5.5], [-1.573, 7.791, 5.5], [-4.687, 4.677, 5.5], [1.54, 4.677, 5.5], [-1.573, 1.564, 5.5], [-3.132, 3.12, 5.794], [-3.132, 6.233, 5.794], [3.095, 6.233, 5.794], [-0.018, 3.12, 5.794], [-0.018, 6.233, 5.794], [-3.114, 3.114, 7.846], [-3.114, 6.227, 7.846], [0.0, 0.0, 7.846], [0.0, 3.114, 7.846], [0.0, 6.227, 7.846], [-1.557, 4.67, 7.847], [-1.557, 7.784, 7.847], [-4.67, 4.67, 7.847], [1.557, 4.67, 7.847], [-1.557, 1.557, 7.847], [-1.546, 4.525, 10.139], [-1.617, 7.871, 10.113], [-4.576, 4.704, 10.12], [1.54, 4.666, 10.098], [-1.701, 1.526, 10.117], [-3.184, 3.089, 10.03], [-2.945, 6.208, 10.024], [-0.017, 0.174, 10.016], [-0.0, 2.946, 10.056], [-0.173, 6.2, 10.052], [-3.192, 3.066, 12.105], [-3.123, 6.209, 12.087], [-6.174, 3.147, 12.074], [0.057, 3.09, 12.254], [-0.079, 6.222, 12.242], [-1.592, 4.549, 12.412], [-1.651, 7.782, 12.524], [-4.604, 4.66, 12.536], [1.569, 4.756, 12.372], [-1.562, 1.549, 12.429], [1.1, 8.932, 14.608], [2.004, 6.635, 14.603], [-1.921, 10.483, 14.75], [-1.206, 8.2, 14.742], [2.793, 12.159, 14.232], [3.431, 9.642, 14.244], [-0.407, 13.615, 14.588], [0.392, 11.296, 14.604], [1.988, 10.524, 16.22], [2.706, 8.206, 16.301], [-1.192, 12.107, 16.296], [-0.359, 9.75, 16.358], [0.393, 7.361, 16.298], [1.112, 5.047, 16.218], [-2.768, 8.93, 16.355], [-1.933, 6.581, 16.296], [1.161, 8.953, 18.027], [1.939, 6.618, 18.027], [-1.953, 10.509, 18.027], [-1.174, 8.174, 18.027], [2.718, 12.066, 18.027], [3.496, 9.731, 18.027], [-0.396, 13.623, 18.027], [0.382, 11.288, 18.027], [1.939, 10.509, 19.761], [2.718, 8.174, 19.761], [-1.174, 12.066, 19.761], [-0.396, 9.731, 19.761], [0.382, 7.396, 19.761], [1.161, 5.061, 19.761], [-2.731, 8.953, 19.761], [-1.953, 6.618, 19.761]]}, "run_times": ["search of a film's placings with PET-MAD (72 atoms): 41 s on 16 vCPUs (AMD EPYC).", "r²SCAN+rVV10 relaxation of a slab, 5 runs (32 to 72 atoms): 75 to 1,251 s each on 16 vCPUs (AMD EPYC, Intel Xeon)."]}